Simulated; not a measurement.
{"formula": "Mn3Fe", "space_group": "Immm", "property": "relaxed structure and formation energy", "method": {"name": "r²SCAN", "program": "dft", "known_error": "On magnetic metals in our tests, it missed measured formation enthalpies by 0.08 eV per atom and volumes by 2% on average. Its competing phases and elements may have used any of our builds. Put on one zero, their energies agreed within 0.13 meV per atom in nine of ten, but about one magnetic run in fifty ended in another state."}, "notes": ["A learned potential took the relaxation's first steps, and DFT finished it. No distortion of lower symmetry was looked for, except any that an order of spins or orbitals brings, so the crystal may be unstable against one.", "The hull is built from a list of measured and predicted phases of these elements, in the same method. Most of those were relaxed by a learned potential and then loosely by DFT, which in a few left the potential's cell as it was.", "In our tests the cohesive energies of 22 transition metals missed by 0.4 eV per atom on average, and a compound carries its elements' errors in proportion.", "The states at the Fermi level are averaged over about 0.1 eV.", "A label such as Mn1 counts that element's sites, in the structure's order.", "The formation energy is relative to antiferromagnetic δ-Mn (lower in r²SCAN than its usual form) and ferromagnetic bcc Fe.", "r²SCAN puts the magnetic metals Cr, Fe and Co too low in energy beside many of their compounds, so one that has been made can seem unstable, most of all where that element is among its competing phases. In our tests, the formation energies of CoSb, Co₂P, Zr₂Co, HfCo₂, FeGe, FeSi and Cr₃Si lay about 0.1 to 0.2 eV per atom above measured ones, but those of Pt's alloys with Cr or Fe (CrPt₃, FePt, FePt₃ and Fe₃Pt) lay about as far below.", "A non-collinear magnetic order, of which none was calculated, may be lower.", "r²SCAN can give a metal moments that are too large, or that the real one lacks, and can choose the wrong order.", "r²SCAN's large moments on Mn made several metals' volumes over 5% too large in our tests."], "values": {"formation_energy_eV_per_atom": 0.047, "energy_above_hull_meV_per_atom": 47, "cohesive_energy_eV_per_atom": 3.54, "band_gap_eV": 0.0, "states_at_fermi_level_per_eV_per_atom": 0.76, "unenhanced_sommerfeld_coefficient_mJ_per_K2_per_mol_of_atoms": 1.78, "density_g_per_cm3": 7.28, "volume_Å3_per_atom": 12.58, "magnetic_order": "antiferromagnetic", "kind_of_order_is_decided_in_this_method": true, "net_moment_μB_per_formula_unit": 0.0, "dimensions_of_bonding": 3, "is_polar": false, "nearest_neighbours_Å": {"Mn–Fe": 2.54}, "neighbours": {"Mn1": "4 Fe at 2.55 Å and 8 Mn (4 at 2.56 and 4 at 2.78 Å) [cuboctahedron]", "Mn2": "4 Fe (2 at 2.54 and 2 at 2.80 Å) and 8 Mn (4 at 2.55, 2 at 2.56 and 2 at 2.78 Å) [cuboctahedron]", "Fe": "12 Mn (4 at 2.54, 4 at 2.55 and 4 at 2.80 Å) [cuboctahedron]"}, "shortest_distances_of_other_pairs_Å": {"Fe–Fe": 3.24}, "lowest_mixture_of_other_formulas": [{"formula": "Mn", "share_of_atoms": 0.75}, {"formula": "Fe", "share_of_atoms": 0.25}], "energy_above_that_mixture_meV_per_atom": 47}, "structure": {"cell": {"a": 3.236, "b": 3.94, "c": 7.896}, "sites": [["Mn", "2a", 0, 0, 0], ["Mn", "4j", 0.5, 0, 0.2517], ["Fe", "2c", 0.5, 0.5, 0]], "relaxed_in": "r²SCAN", "before_relaxation": {"source": "a calculated one from the Alexandria database", "space_group": "I4/mmm", "cell": {"a": 3.564, "c": 7.022}, "sites": [["Mn", "2a", 0, 0, 0], ["Mn", "4d", 0, 0.5, 0.25], ["Fe", "2b", 0, 0, 0.5]]}}, "notes_on_the_results": {"notes": ["The crystal's relaxation began in space group I4/mmm with 4 atoms in the primitive cell, and didn't keep that symmetry.", "Another structure of this formula, one built by analogy with a form of FeNi₃, in space group P4/mmm, lies 2 meV per atom above the crystal, which counts as a tie, and its volume is about 4% larger."]}, "run_times": {"relaxation_and_ground_state": ["The learned potential PET-OMat, first guess at the structure, which DFT may not use (4 atoms): 9 s on 4 vCPUs (AMD EPYC).", "r²SCAN single point, 2 runs (4 atoms, spin-polarised): 70 s (200 k-points) and 1.9 min (972 k-points, light settings) on 4 vCPUs (AMD EPYC).", "r²SCAN relaxation, 5 runs (4 atoms, spin-polarised): from 16 s (800 k-points, 4 steps) to 36 s (800 k-points, 7 steps) on 4 vCPUs (AMD EPYC), summing to 2.0 min.", "r²SCAN relaxation, 6 runs (spin-polarised): from 11 s (8 atoms, 378 k-points, 4 steps) to 22 s (4 atoms, 3,888 k-points, 6 steps) on 16 vCPUs (AMD EPYC), summing to 98 s.", "r²SCAN single point, 25 runs (spin-polarised, light settings): from 8 s (4 atoms, 864 k-points) to 23 s (8 atoms, 432 k-points) on 4 vCPUs (AMD EPYC), summing to 5.5 min.", "r²SCAN single point, 5 runs (8 atoms, spin-polarised): from 6 s (432 k-points, light settings) to 20 s (1,944 k-points) on 16 vCPUs (AMD EPYC), summing to 52 s.", "r²SCAN single point with band energies (8 atoms, 1,944 k-points, bands at 366 k-points, spin-polarised): 30 s on 16 vCPUs (AMD EPYC).", "Together these used 91 vCPU-minutes."]}}